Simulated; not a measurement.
{"formula": "Dy2OS2", "space_group": "P2_1/c", "property": "large polarons", "method": {"name": "r²SCAN, by Fröhlich's model and Feynman's solution of it, from the band masses, the Born charges and the vibrations at Γ", "program": "our DFT code", "known_error": "In our tests on six simple semiconductors and halides, the electrons' coupling lay within 20% of the value that follows from measurements in five (listed by Devreese, arXiv:cond-mat/0004497) and was half of it in CuCl (whose measured phonon we took from memory), and holes, edges of d or f bands and compounds of Pb, Bi or Po weren't tested; none of those tests used our PAW files with 4f in the core."}, "notes": ["With 4f held in the core, the band edges are those of the other electrons, and the real crystal may have a 4f level between them.", "Masses are in electron masses, at the polar phonons' energy from each band edge, and α is the Fröhlich coupling. The model leaves out short-range forces, which can trap a carrier whatever its α.", "Here k is in the reciprocal vectors of the cell that is given.", "The remaining notes are on the crystal's structure and ground state.", "Dy is calculated as trivalent, with its 4f electrons held in the core, so their moment and levels are left out. Its PAW file is pslibrary's, regenerated with an added f projector that was set by agreement with VASP.", "The gap in r²SCAN is usually too narrow, but the 4f levels that are left out, above all Pr's and Tb's, can really lie inside a wide gap, and make the real one narrower still."], "structure": {"cell": {"a": 8.256, "b": 6.879, "c": 6.849, "beta": 99.44}, "sites": [["Dy", "4e", 0.0763, 0.1434, 0.3218], ["Dy", "4e", 0.3613, 0.5539, 0.2497], ["O", "4e", 0.1166, 0.0871, 0.6498], ["S", "4e", 0.1801, 0.6344, 0.5754], ["S", "4e", 0.4236, 0.2229, 0.4697]], "relaxed_in": "r²SCAN", "starting_structure": "a measured one from the Crystallography Open Database"}, "values": {"electron_frohlich_coupling": 3.04, "electron_polaron_binding_meV": 139, "electron_polaron_mass_m_e": 5.1, "hole_frohlich_coupling": 2.02, "hole_polaron_binding_meV": 92, "hole_polaron_mass_m_e": 1.6, "mean_longitudinal_polar_phonon_meV": 44}, "ground_state": {"method": "r²SCAN", "program": "our DFT code", "energy_above_hull_meV_per_atom": 9, "magnetic_order_without_4f_moments": "none"}, "notes_on_the_results": {"notes": ["ε∞ is 5.82 and ε₀ is 16.4, and 1/ε∞ − 1/ε₀, as a mean over directions, is 0.111. The longitudinal polar modes that screen most lie between 33 and 61 meV.", "Electrons, at a point near k = (0.46, 0.33, −0.02): the conductivity mass is 2.3, and α uses ⟨√m⟩² = 2.3. Summed over the polar modes, α is 3.04, and with a mean phonon of 44 meV the length √(ħ/2mω) is 6.2 Å. The polaron is bound by 139 meV, and its mass is 5.1. With the band's anisotropy, the coupling adds to the polaron's mass, to first order, as α = 3.76 would in a round band. By direction and band, the masses run from about 1.1 to 11 or more, so one mass stands for them only roughly. The band is no ellipsoid, and by a rough estimate its warping could change the polaron's mass by a tenth to a fifth.", "Holes, at Γ: the conductivity mass is 0.95, and α uses ⟨√m⟩² = 1.0. Summed over the polar modes, α is 2.02, and with a mean phonon of 44 meV the length √(ħ/2mω) is 9.1 Å. The polaron is bound by 91.5 meV, and its mass is 1.6. With the band's anisotropy, the coupling adds to the polaron's mass, to first order, as α = 2.59 would in a round band. By direction and band, the masses run from about 0.34 to 2.2 or more, so one mass stands for them only roughly.", "Each band within 0.12 eV of an edge is calculated out to 0.4 Å⁻¹ from it, and interpolated smoothly between the calculated directions. The conductivity mass is from the carriers' mean squared speed in those bands, by Boltzmann's weights. Their kT is set to two fifths of the phonons' energy, so that a parabolic band's current would be carried at that energy.", "For the coupling and the range of masses, a band is taken as a parabola in each direction, which understates α and the polaron's mass where it flattens further out. Where it doesn't reach the phonons' energy, the parabola is fitted where it comes nearest to that, and is rough. In the coupling, a split-off band counts by its Boltzmann factor at 300 K, or is left out if it's over 0.04 eV away and flat in some direction. A polaron's mass is the conductivity mass times the factor that Feynman's whole solution gives for the ellipsoid that best fits its band."]}, "run_times": {"this_property": ["Our DFT code, r²SCAN DFPT Γ-point phonons, permittivity and Born charges with their ground state (20 atoms, 30 k-points, 288-point k-mesh for the field's response in a reduced basis): 11 min on 16 vCPUs (AMD EPYC).", "Our DFT code, r²SCAN single point with band energies, 2 runs (20 atoms, 30 k-points): 16 s (bands at 105 k-points) and 22 s (bands at 393 k-points) on 16 vCPUs.", "Our DFT code, r²SCAN single point with band energies (20 atoms, 30 k-points, bands at 1 k-point): 14 s on 4 vCPUs (Intel Xeon).", "Our DFT code, r²SCAN single point with band energies (20 atoms, 30 k-points, bands at 169 k-points): 1.8 min on 16 vCPUs (Intel Xeon).", "Together these used 3.5 vCPU-hours."]}}